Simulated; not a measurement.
{"formula": "C12H8AgN3O5", "space_group": "P-1", "property": "band gap", "method": {"name": "HSE06, without phonons or spin–orbit coupling, but for the values that name the coupling", "program": "dft", "known_error": "In our tests on 80 compounds of Cu or Ag, HSE06 missed the measured gap by 0.35 eV on average, and was usually too narrow."}, "notes": ["Coordinates of k are in the reciprocal axes of the conventional cell."], "structure": {"cell": {"a": 5.101, "b": 10.309, "c": 10.87, "alpha": 99.78, "beta": 99.72, "gamma": 91.99}, "sites": [["Ag", "2i", 0.1375, 0.1854, 0.4579], ["C", "2i", 0.0273, 0.4074, 0.2873], ["C", "2i", 0.0495, 0.397, 0.8105], ["C", "2i", 0.0745, 0.4866, 0.1989], ["C", "2i", 0.1614, 0.5532, 0.636], ["C", "2i", 0.2349, 0.3609, 0.7336], ["C", "2i", 0.2921, 0.4394, 0.6468], ["C", "2i", 0.3174, 0.8137, 0.9561], ["C", "2i", 0.3201, 0.2564, 0.2156], ["C", "2i", 0.3683, 0.8961, 0.8609], ["C", "2i", 0.3685, 0.3362, 0.1218], ["C", "2i", 0.4617, 0.6975, 0.9602], ["C", "2i", 0.4538, 0.1406, 0.2192], ["O", "2i", 0.1217, 0.9352, 0.3729], ["O", "2i", 0.1507, 0.8457, 0.0249], ["O", "2i", 0.2429, 0.4485, 0.1166], ["O", "2i", 0.2915, 0.7907, 0.4819], ["O", "2i", 0.4547, 0.097, 0.6087], ["N", "2i", 0.155, 0.2934, 0.2958], ["N", "2i", 0.2328, 0.0038, 0.8585], ["N", "2i", 0.3176, 0.8764, 0.4144], ["H", "2i", 0.0019, 0.337, 0.8777], ["H", "2i", 0.0926, 0.0251, 0.9137], ["H", "2i", 0.204, 0.6156, 0.57], ["H", "2i", 0.2399, 0.056, 0.7883], ["H", "2i", 0.3381, 0.2719, 0.7411], ["H", "2i", 0.4427, 0.4112, 0.5895], ["H", "2i", 0.418, 0.0801, 0.2878], ["H", "2i", 0.4271, 0.6347, 0.0269]], "relaxed_in": "r²SCAN+rVV10", "starting_structure": "a measured one from the Crystallography Open Database"}, "values": {"band_gap_eV": 1.58, "gap_type": "direct", "valence_top_at": "zone-boundary point k = (0.5, 0, 0)", "conduction_bottom_at": "zone-boundary point k = (0.5, 0, 0)", "least_direct_gap_eV": 1.58, "band_gap_with_spin_orbit_eV": 1.58}, "ground_state": {"method": "r²SCAN+rVV10", "program": "dft", "energy_above_hull_meV_per_atom": 387, "band_gap_eV": 1.09, "magnetic_order": "none"}, "notes_on_the_results": {"notes": ["The conduction bands are as low at the zone-boundary point k = (0.5, 0.5, −0.5), to within 0.01 eV.", "Spin–orbit coupling doesn't change the gap in r²SCAN on this structure, and so is taken not to change HSE06's."]}, "run_times": {"this_property": ["HSE06 single point with band energies (58 atoms, 30 k-points, bands at 8 k-points): 47 s on 32 vCPUs (AMD EPYC).", "r²SCAN single point, 2 runs (58 atoms): 7 s (20 k-points) and 19 s (72 k-points) on 16 vCPUs (AMD EPYC).", "r²SCAN single point with band energies, 2 runs (58 atoms, 20 k-points): 16 s (bands at 32 k-points) and 39 s (bands at 105 k-points) on 16 vCPUs (AMD EPYC).", "r²SCAN+SOC single point with band energies (58 atoms, 20 k-points, with a search for the band edges over many further k-points): 38 s on 16 vCPUs (AMD EPYC).", "Together these used 57 vCPU-minutes.", "Of these, the runs added for a study of the band edges with spin–orbit coupling (methods run: r²SCAN, r²SCAN+SOC) used 32 vCPU-minutes.", "A calculation may also rest on runs that weren't added for it."]}}